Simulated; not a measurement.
{"formula": "C14H8Cu2N14", "space_group": "P2_1/c", "property": "altermagnetism and spin splitting", "method": {"name": "r²SCAN+rVV10", "program": "dft", "known_error": "Its classing of a given order agreed with a second analysis for all 137 antiferromagnets in our tests, so it is as sure as the calculated order and structure."}, "notes": ["These values belong to the calculated collinear order, which may well not be the real one, and another order would have others.", "The remaining notes are on the crystal's structure and ground state.", "Without a U, the gap in r²SCAN+rVV10 of a compound with moments on an open d shell can be several times too narrow.", "r²SCAN+rVV10 can choose the wrong magnetic order, or give one to a crystal that really has none."], "caution": "The crystal's structure or ground state is in some doubt; see the notes after the results.", "structure": {"cell": {"a": 6.787, "b": 9.609, "c": 16.229, "beta": 117.5}, "sites": [["Cu", "4e", 0.161, 0.1572, 0.353], ["C", "4e", 0.074, 0.63, 0.0344], ["C", "4e", 0.1365, 0.5631, 0.9739], ["C", "4e", 0.1475, 0.7252, 0.5666], ["C", "4e", 0.2804, 0.6099, 0.3248], ["C", "4e", 0.3072, 0.1896, 0.7236], ["C", "4e", 0.478, 0.5795, 0.8346], ["C", "4e", 0.4641, 0.1683, 0.0281], ["N", "4e", 0.0627, 0.063, 0.4402], ["N", "4e", 0.1404, 0.6249, 0.2489], ["N", "4e", 0.2352, 0.2273, 0.7726], ["N", "4e", 0.3398, 0.5167, 0.8422], ["N", "4e", 0.359, 0.154, 0.66], ["N", "4e", 0.3683, 0.2384, 0.9631], ["N", "4e", 0.4378, 0.5803, 0.4057], ["H", "4e", -0.0274, 0.152, 0.9828], ["H", "4e", 0.156, 0.7062, 0.6344], ["H", "4e", 0.2477, 0.6122, 0.9519], ["H", "4e", 0.3094, 0.7048, 0.5705]], "relaxed_in": "r²SCAN+rVV10", "starting_structure": "a measured one from the Crystallography Open Database"}, "values": {"is_altermagnet": false, "largest_spin_moment_within_a_sphere_μB": 0.7, "best_other_order_less_best_altermagnet_meV_per_magnetic_atom": -2.7}, "ground_state": {"method": "r²SCAN+rVV10", "program": "dft", "energy_above_hull_meV_per_atom": 336, "magnetic_order": "antiferromagnetic"}, "notes_on_the_results": {"notes": ["In the calculated order, spins are opposed in all of the Cu–Cu pairs at 5.68 Å and in all at 5.73 Å. The real crystal's pattern can be another.", "It isn't an altermagnet, since an inversion takes one spin's atoms to the other's, which makes the two spins' bands the same at every k-point. Of the orders that were searched, the best altermagnet lies 2.7 meV per Cu higher. That compares the best order of each sort on the structure and k-points of the search's rougher runs, and so leaves out what each gains by relaxing.", "The remaining notes are on the crystal's structure and ground state.", "The crystal's relaxation moved far from the starting structure.", "Its cell's a ends 8% shorter than in the measured structure from which it began, which is beyond the usual error."]}}